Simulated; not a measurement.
{"formula": "Mn2As3", "space_group": "C2/m", "property": "electric field gradients and quadrupole couplings", "method": {"name": "r²SCAN", "program": "dft", "known_error": "In our tests on 74 crystals, none a known magnet or with a U, 83 quadrupole couplings lay typically 10% from the measured ones, but small ones can be far off, and in four salts with nearly degenerate d orbitals Fe's Mössbauer splittings were mostly 1.6 to 3 times too large."}, "notes": ["The gradients are for atoms at rest. Vzz is the tensor's principal value of largest size. A coupling is the size of eQVzz/h, for the isotope's tabulated quadrupole moment Q (Stone, IAEA, INDC(NDS)-0833, 2021). A site's number counts its element's sites in the structure's order.", "The gradients are those of the magnetic state, whose order, uneven filling of the orbitals or slight distortion can give a site a gradient or an asymmetry that the structure's symmetry forbids. Where it makes a site's atoms differ, the largest is given. An NQR line leaves out the hyperfine field of that order, which would split it.", "The remaining notes are on the crystal's structure and ground state.", "r²SCAN can give a metal moments that are too large, or that the real one lacks, and can choose the wrong order.", "r²SCAN's large moments on Mn made several metals' volumes over 5% too large in our tests."], "caution": "Some of these results are doubtful; see the notes after them.", "values": {"sites": {"Mn1": {"Vzz_1e21_V_per_m2": 0.8, "asymmetry": 0.24, "isotope": "55Mn", "quadrupole_coupling_size_MHz": 6.41, "highest_NQR_line_MHz": 1.9}, "Mn2": {"Vzz_1e21_V_per_m2": -1.2, "asymmetry": 0.34, "isotope": "55Mn", "quadrupole_coupling_size_MHz": 9.61, "highest_NQR_line_MHz": 2.82}, "As1": {"Vzz_1e21_V_per_m2": 4.08, "asymmetry": 0.5, "Vzz_axis": "at 61° to its shortest bond (to Mn)", "isotope": "75As", "quadrupole_coupling_size_MHz": 30.7, "highest_NQR_line_MHz": 16.0}, "As2": {"Vzz_1e21_V_per_m2": 5.35, "asymmetry": 0.51, "Vzz_axis": "at 76° to its shortest bond (to Mn)", "isotope": "75As", "quadrupole_coupling_size_MHz": 40.2, "highest_NQR_line_MHz": 20.9}, "As3": {"Vzz_1e21_V_per_m2": 14.3, "asymmetry": 0.05, "Vzz_axis": "towards a neighbouring As", "isotope": "75As", "quadrupole_coupling_size_MHz": 107, "highest_NQR_line_MHz": 53.8}}}, "structure": {"cell": {"a": 12.82, "b": 3.65, "c": 9.584, "beta": 124.74}, "sites": [["Mn", "4i", 0.1201, 0, 0.3422], ["Mn", "4i", 0.2467, 0, 0.1541], ["As", "4i", 0.1197, 0, 0.8372], ["As", "4i", 0.3571, 0, 0.4669], ["As", "4i", 0.3978, 0, 0.8617]], "relaxed_in": "r²SCAN", "starting_structure": "a guess, made by putting other elements into another crystal's structure, and relaxing or resizing it with learned potentials"}, "ground_state": {"method": "r²SCAN", "program": "dft", "energy_above_hull_meV_per_atom": 65, "magnetic_order": "ferromagnetic"}, "notes_on_the_results": {"notes": ["By Löwdin's projections, As1's p orbital along the axis of Vzz holds 1.22 electrons, and the two across it 1.27 each on average; As2's p orbital along the axis of Vzz holds 1.22 electrons, and the two across it 1.26 each on average; As3's p orbital along the axis of Vzz holds 1.03 electrons, and the two across it 1.33 each on average. These counts move charge from anions to cations, so they compare only between sites with like neighbours, and to about 0.03 electron. In our tests such counts followed large changes of a gradient, but not always those of about 10%.", "At Mn1 and Mn2, a coarser mesh of k-points may change the gradient by up to a quarter, or by 0.04 × 10²¹ V/m² where it is small."]}, "run_times": {"this_property": ["r²SCAN single point with electric field gradients, 2 runs (10 atoms, spin-polarised): 90 s (1,080 k-points) and 2.8 min (2,400 k-points) on 16 vCPUs (AMD EPYC).", "r²SCAN single point (10 atoms, 648 k-points, spin-polarised): 70 s on 16 vCPUs (AMD EPYC).", "Together these used 88 vCPU-minutes."]}}